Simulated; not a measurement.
{"formula": "K2Cr2USe6", "space_group": "C2/m", "property": "magnetic ground state among collinear orders", "method": {"name": "r²SCAN+rVV10", "program": "dft", "known_error": "On compounds of Ce, Yb and the actinides in our tests, it told rightly whether a magnet has a net moment or is an antiferromagnet in 29 of 41, and gave moments to 30 of 43 that have no magnetic order. Its competing phases and elements may have used any of our builds. Put on one zero, their energies agreed within 0.13 meV per atom in nine of ten, but about one magnetic run in fifty ended in another state."}, "notes": ["The moments are spins alone, and a site's is that within a sphere whose radius is about 0.4 of its atom's shortest bond.", "A label such as Se1 counts that element's sites, in the structure's order.", "The values with spin–orbit coupling rest on a further run, with no atom moved and the spins started along c. All the others leave it out. A small change in an actinide's spin doesn't show that the coupling matters little.", "A partly filled 5f shell has several states in r²SCAN, and a calculation can end in one that is up to 0.1 eV per atom above the lowest, with another gap and another ranking of the magnetic orders.", "The moments on uranium are the spins alone, without the orbital moment, which opposes the spin and is usually as large or larger. The real moments on uranium, and their order, may be quite different, or they may vanish.", "r²SCAN puts the filled 5f levels of uranium too high and the empty ones too low, so the real gap may be much wider than r²SCAN's.", "The ground state's two gaps alone don't show whether spin–orbit coupling has inverted the bands."], "caution": "Some of these results are doubtful; see the notes after them.", "values": {"magnetic_order": "ferromagnetic", "kind_of_order_is_decided_in_this_method": false, "net_moment_μB_per_formula_unit": 8.0, "magnetisation_T": 0.32, "site_moments_μB": {"Cr": 2.97, "U": 2.02, "Se1": -0.1, "Se2": -0.1}, "with_spin_orbit": {"sizes_of_spin_moments_μB": {"Cr": 2.99, "U": 1.84}, "net_spin_moment_μB_per_formula_unit": 7.89}, "without_it_on_the_same_k_points": {"sizes_of_spin_moments_μB": {"Cr": 2.97, "U": 2.0}, "net_spin_moment_μB_per_formula_unit": 8.0}, "list_of_orders": [{"order": "parallel spins", "energy_meV_per_magnetic_atom": 0}, {"order": "spins opposed in none of the Cr–Cr pairs at 3.81 Å and half at 8.00 Å", "energy_meV_per_magnetic_atom": 0.1}, {"order": "spins opposed in none of the Cr–Cr pairs at 3.81 Å and all at 8.00 Å", "energy_meV_per_magnetic_atom": 0.2}, {"order": "spins opposed in all of the Cr–Cr pairs at 3.81 Å and all at 8.00 Å", "energy_meV_per_magnetic_atom": 23}, {"order": "Cr opposed to U", "energy_meV_per_magnetic_atom": 61}]}, "structure": {"cell": {"a": 6.603, "b": 11.515, "c": 7.998, "beta": 104.79}, "sites": [["K", "4g", 0, 0.1594, 0], ["Cr", "4h", 0, 0.3321, 0.5], ["U", "2c", 0, 0, 0.5], ["Se", "4i", 0.3038, 0, 0.3088], ["Se", "8j", 0.2408, 0.1799, 0.6907]], "relaxed_in": "r²SCAN+rVV10", "starting_structure": "a calculated one from the Alexandria database"}, "ground_state": {"method": "r²SCAN+rVV10", "program": "dft", "energy_above_hull_meV_per_atom": 22}, "notes_on_the_results": {"notes": ["By their coarse meshes of k-points, the list's energies can be several meV off.", "The magnetic order is undecided, since the lowest states are too close to rank with confidence. One of them has opposed spins and no net moment, and the values are for another.", "This is the lowest state found from 18 collinear starts. The list's distances and energies, per Cr or U atom, are from rougher runs with fewer k-points, on the structure relaxed from parallel spins. With the full k-points, and relaxed only where that promised a gain, the best other state of short period (spins opposed in none of the pairs at 3.81 Å and all at 8.00 Å) lies 0.2 meV per Cr or U atom higher. An order that turns over less often, as with two layers up and two down, or unevenly, as with one spin in four, lies closer to parallel spins, at +0.1 meV per Cr or U atom with the full k-points, but isn't counted as the best other state. The list leaves out further states, from +23 up."]}}